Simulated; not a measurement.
{"formula": "AgBiF4", "space_group": "I4_1md", "property": "Bader charges", "method": {"name": "r²SCAN, with Bader's analysis of the density", "program": "our DFT code", "known_error": "In our tests on over 100 crystals, our DFT code's and VASP's mean charges of an element differed by 0.01 e in the median, and by about 0.3 e at most, in perchlorates, where our DFT code's match a calculation with all the electrons."}, "notes": ["A Bader charge is not an oxidation state: in a salt it's usually smaller, and in an alloy it also counts how the atoms share the space.", "Our own script averages the atoms' charges, and gives any maximum of the density on a bond between two like atoms of a non-metal or metalloid to those atoms.", "The values leave out spin–orbit coupling.", "The remaining notes are on the crystal's structure and ground state.", "r²SCAN puts Cu's and Ag's filled d levels too high, so such a compound's gap is typically 1 to 2 eV too narrow, and can close.", "With spin–orbit coupling a gap in r²SCAN is usually too narrow, so it needn't be nearer the real one than the gap without."], "caution": "The crystal's structure or ground state is in some doubt; see the notes after the results.", "structure": {"cell": {"a": 7.656, "c": 7.494}, "sites": [["Ag", "4a", 0, 0, 0], ["Bi", "4a", 0, 0, 0.4922], ["F", "8b", 0, 0.1878, 0.2765], ["F", "8b", 0, 0.2035, 0.7362]], "relaxed_in": "r²SCAN", "starting_structure": "a calculated one from the Alexandria database"}, "values": {"mean_charges_e": {"Ag": 0.81, "Bi": 2.25, "F": -0.76}, "mean_basin_volumes_Å3": {"Ag": 21.8, "Bi": 18.2, "F": 17.3}}, "ground_state": {"method": "r²SCAN", "program": "our DFT code", "energy_above_hull_meV_per_atom": 92, "magnetic_order": "none"}, "notes_on_the_results": {"notes": ["The remaining notes are on the crystal's structure and ground state.", "Another structure of this formula, one from Alexandria in space group P4/mmm, lies 73 meV per atom below the crystal."]}, "run_times": {"this_property": ["Our DFT code, r²SCAN single point with Bader charges (12 atoms, 192 k-points): 21 s on 4 vCPUs (AMD EPYC)."]}}